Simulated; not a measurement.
{"formula": "Cs2Pb2USe6", "space_group": "C2/m", "property": "Bader charges", "method": {"name": "r²SCAN+rVV10, with Bader's analysis of the density", "program": "our DFT code", "known_error": "In our tests on over 100 crystals, our DFT code's and VASP's mean charges of an element differed by 0.01 e in the median, and by about 0.3 e at most, in perchlorates, where our DFT code's match a calculation with all the electrons."}, "notes": ["A Bader charge is not an oxidation state: in a salt it's usually smaller, and in an alloy it also counts how the atoms share the space.", "Our own script averages the atoms' charges, and gives any maximum of the density on a bond between two like atoms of a non-metal or metalloid to those atoms.", "The values leave out spin–orbit coupling.", "The remaining notes are on the crystal's structure and ground state.", "Without spin–orbit coupling, the gap in r²SCAN+rVV10 of a compound of Pb, Bi or Po can be far wider than the real one, as it is in PbTe and Bi₂Te₃.", "With spin–orbit coupling a gap in r²SCAN+rVV10 is usually too narrow, so it needn't be nearer the real one than the gap without."], "structure": {"cell": {"a": 7.457, "b": 12.813, "c": 8.729, "beta": 108.13}, "sites": [["Cs", "4g", 0, 0.1781, 0], ["Pb", "4h", 0, 0.3315, 0.5], ["U", "2c", 0, 0, 0.5], ["Se", "4i", 0.2284, 0, 0.314], ["Se", "8j", 0.2189, 0.1486, 0.6886]], "relaxed_in": "r²SCAN+rVV10", "starting_structure": "a calculated one from the Alexandria database"}, "values": {"mean_charges_e": {"Cs": 0.8, "Pb": 0.97, "U": 1.99, "Se": -0.92}, "mean_basin_volumes_Å3": {"Cs": 39.0, "Pb": 26.2, "U": 18.9, "Se": 37.4}}, "ground_state": {"method": "r²SCAN+rVV10", "program": "our DFT code", "energy_above_hull_meV_per_atom": 22, "magnetic_order": "none"}, "notes_on_the_results": {"notes": ["The basins leave out 6% of the cell, where the density is under 0.001 electrons per bohr³."]}, "run_times": {"this_property": ["Our DFT code, r²SCAN+rVV10 single point with Bader charges (11 atoms, 100 k-points): 17 s on 16 vCPUs (AMD EPYC)."]}}